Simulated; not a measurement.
{"step": "HCOOH* → COOH* + H*", "face": "Mo(321)", "about": "Part of a network of reactions for the thermal atomic layer deposition of Mo on itself. The slab was cut from the crystal at rev-vdW-DF2's lattice (a = 3.149 Å), and is 8.2 Å thick, with its lowest 45% of atoms held. It has narrow (110) terraces, between close-packed steps. In rev-vdW-DF2's tests of this slab with Cl, CO and an adatom, a finer k-mesh than the energies' moved an energy of adsorption by up to 0.02 eV (0.9%), a wider cell (where the site was the same) by 0.010 eV (0.5%), and more held layers by 0.007 eV (0.4%), where the percentages are of those energies' mean size.", "method": "Plane-wave PAW DFT in our DFT code. rev-vdW-DF2 made the structures and vibrations, from starts that learned potentials proposed, and r²SCAN+rVV10, optB88-vdW and RPBE are single points on those structures. optB88-vdW is close kin to rev-vdW-DF2, so their agreement shows little, and RPBE has no dispersion, so it binds large fragments too weakly. A star marks what is adsorbed. Each fragment is alone in its cell on a clean face, where a film that grows is crowded and rough. Energies are electronic, with no zero-point energy unless they say so. The slab is Mo66, with its lowest 30 atoms held, in a cell of 1.11 nm² by 25 Å, with a dipole correction. Its k-mesh is 2×2 shifted for structures and 3×3 for energies, which are extrapolated from a Gaussian smearing of 0.2 eV. Each energy had a search for lower electronic states. rev-vdW-DF2's also tested for a magnet, and the other methods have spin only where it found one. Wavenumbers are with the slab held still, so by the reduced mass the stretch of a bond to one of its atoms is too low, by up to about half where that atom is much the lighter. Reactants and products are each at their lowest found, and apart, from runs that aren't among those timed here. Free molecules and solids were relaxed in rev-vdW-DF2 too, in cells and meshes of their own, and each method has one cutoff for them and the slab. Atoms count as bonded within 1.22 times the sum of their covalent radii plus 0.1 Å, and hollows of different stacking aren't told apart.", "search": "The learned potential PET-MAD began 18 scans and 40 guesses with the bonds half made, and refined the lowest, which it also tried at 24 other places. Another learned potential climbed from 32 copies of the lowest tops. DFT tried 3 of the lowest paths, and a lower one may exist. Moves between sites and conformers are taken to be faster than the step. One calculator jumped between all these structures, which is the likely cause of any warning on its trajectory's energy.", "known_errors": ["Against 15 barriers of small molecules on Ru, Rh, Ir and NiAl, derived from measurements (three are those of functionals that match molecular beams, one of them RPBE), the mean absolute error was 0.41 eV (46% of the mean size) in rev-vdW-DF2, 0.50 (55%) in r²SCAN+rVV10, 0.35 (39%) in optB88-vdW and 0.16 (18%) in RPBE. On average rev-vdW-DF2 put the 7 from the gas 0.56 eV (77%) too low, the 5 splittings on the surface 0.29 eV (31%) too low and the 3 recombinations 0.28 eV (22%) too high. In rev-vdW-DF2, 29 differences between them of over 0.2 eV (0.87 on average) were 58% off, and 86% had the right sign. So rev-vdW-DF2 missed our pass mark (0.2 eV and 25%, with differences under 50% off and 85% right in sign). RPBE met it. Trends between faces are barely tested. No measured case had a halogen, a precursor or a large ligand, or was on Mo or a silicide.", "A random 162 steps were searched again on PET-MAD alone, about three times as hard and from another seed. In rev-vdW-DF2 its top was over 0.1 eV lower (about 14% of a typical barrier) in 24, and that much higher in 11. Only 10 of the lower ones were converged saddles that lead to the products, and those were at most 0.5 eV lower.", "As a test of the program alone, VASP made r²SCAN+rVV10 single points on the same structures for 1099 steps of smaller fragments without spin. Its barriers differed from our DFT code's by a mean 0.004 eV (0.6% of their mean size), and by at most 0.03."], "outcome": "The top is a saddle that was converged on DFT's forces, with a negative curvature along its mode. DFT relaxations from its two sides gave the structures before and after it. Those could stop at 0.05 eV/Å, so either may be a shelf and no true minimum.", "top_above_the_reactants_eV": {"rev-vdW-DF2": 0.31, "r²SCAN+rVV10": 0.3, "optB88-vdW": 0.37, "RPBE": 0.45, "range": "0.15 eV, 42% of their mean size (0.07 eV without RPBE)"}, "top_above_the_free_molecule_eV": {"rev-vdW-DF2": -1.45, "r²SCAN+rVV10": -1.75, "optB88-vdW": -1.39, "RPBE": -0.62, "range": "1.13 eV, 87% of their mean size (0.36 eV without RPBE)", "signs": "agree"}, "reaction_energy_eV": {"rev-vdW-DF2": -0.6, "r²SCAN+rVV10": -0.69, "optB88-vdW": -0.58, "RPBE": -0.54, "range": "0.15 eV, 25% of their mean size (0.11 eV without RPBE)", "signs": "agree"}, "rates": {"about": "By transition-state theory, at kT/h over the highest in free energy of the top and the two sides, with no tunnelling, diffusion or count of equivalent paths. Where two fragments meet, a constant is per site, and is to be multiplied by both coverages. The adsorbate's atoms vibrate harmonically on a rigid slab, with imaginary modes and those under 50 cm⁻¹ raised to that, which understates the entropy of what is loosely bound.", "°C": [200, 300, 400], "forward": {"rev-vdW-DF2_zero_point_change_to_the_top_eV": -0.13, "rev-vdW-DF2_prefactor_over_the_top_at_300_°C_per_s": "4.6e+12", "log10_rate_constant_per_s": {"rev-vdW-DF2": [10.7, 11.1, 11.4], "r²SCAN+rVV10": [10.9, 11.2, 11.5], "optB88-vdW": [10.1, 10.6, 10.9], "RPBE": [9.2, 9.9, 10.3], "range": [1.7, 1.3, 1.2], "range_without_RPBE": [0.8, 0.6, 0.6]}}, "backward": {"rev-vdW-DF2_zero_point_change_to_the_top_eV": -0.02, "rev-vdW-DF2_prefactor_over_the_top_at_300_°C_per_s": "3.5e+12", "log10_rate_constant_per_s": {"rev-vdW-DF2": [3.0, 4.7, 5.9], "r²SCAN+rVV10": [2.3, 4.1, 5.4], "optB88-vdW": [2.6, 4.3, 5.6], "RPBE": [2.2, 4.1, 5.3], "range": [0.8, 0.6, 0.6], "range_without_RPBE": [0.7, 0.6, 0.5]}}, "from_the_gas": {"about": "Of an ideal gas that is trapped at every collision, and then either leaves or takes this step, on 15 sites a nm².", "collisions_per_site_and_s_at_10_Pa": [12000.0, 11000.0, 10000.0], "log10_chance_per_collision": {"rev-vdW-DF2": [0.0, 0.0, 0.0], "r²SCAN+rVV10": [0.0, 0.0, 0.0], "optB88-vdW": [0.0, 0.0, 0.0], "RPBE": [0.0, 0.0, -0.1], "range": [0.0, 0.0, 0.1], "range_without_RPBE": [0.0, 0.0, 0.0]}}}, "in_rev-vdW-DF2": {"apart": {"HCOOH*": "O to 1 Mo (×2); C to 2 Mo", "H*": "H to 2 Mo", "COOH*": "O to 2 Mo; C to 2 Mo"}, "along_the_path": {"before": {"eV_against_the_top_on_the_structures_mesh": -0.03, "parting_C2–H3_Å": 1.22, "bonded": "O to 2 Mo; C to 2 Mo; H to 1 Mo"}, "top": {"eV_against_the_top_on_the_structures_mesh": 0.0, "parting_C2–H3_Å": 1.41, "bonded": "O to 2 Mo; C to 2 Mo; H to 1 Mo"}, "after": {"eV_against_the_top_on_the_structures_mesh": -0.8, "parting_C2–H3_Å": 2.91, "bonded": "O to 2 Mo; C to 3 Mo; H to 3 Mo"}}, "at_the_top": {"bonds_to_the_slab_Å": {"O1–Mo(s)": [2.21, 2.22], "C2–Mo(s)": [2.14, 2.59], "H3–Mo(s)": [1.83]}, "own_bonds_Å": {"O1–C2": 1.35, "C2–O4": 1.36, "O4–H5": 0.98}, "bader_charge_e": -0.92, "bader_charges_e": {"O1": -1.12, "C2": 0.84, "H3": -0.12, "O4": -1.07, "H5": 0.56}, "work_function_eV": {"clean": 4.45, "with_it": 4.59}, "d_band_centre_of_the_bonded_atoms_when_clean_eV": -0.17, "largest_move_of_a_slab_atom_Å": 0.12, "wavenumbers_cm-1": "489i 106 144 227 249 355 515 541 671 808 991 1134 1270 1641 3510", "structure_Å": "O1 0.00 0.00 1.61; C2 -0.74 -1.09 1.28; H3 -2.05 -0.63 1.05; O4 -0.79 -1.98 2.30; H5 -1.29 -2.76 1.97; Mo(s) -0.54 1.49 0.06; Mo(s) 1.46 -0.51 0.03; Mo(s) -1.59 -1.02 -0.68"}}, "notes": ["No barrier was sought between the gas and its adsorbed state."], "run_times": ["a search for a fragment's poses with the learned potential PET-MAD (71 atoms): 361 s on 16 vCPUs (Intel Xeon).", "a search for a step's saddles with the learned potential PET-MAD (71 atoms): 384 s on 16 vCPUs (AMD EPYC).", "rev-vdW-DF2 search for a saddle and its ends in our DFT code, with the learned potential PET-MAD choosing the steps, 2 runs (71 atoms): 459 to 614 s each on 16 vCPUs (AMD EPYC, Intel Xeon).", "rev-vdW-DF2 relaxation of a slab in our DFT code (66 atoms): 29 s on 16 vCPUs (AMD EPYC).", "rev-vdW-DF2 single point on a slab in our DFT code, with a search for lower electronic states, 3 runs (66 to 71 atoms): 16 to 309 s each on 16 vCPUs (AMD EPYC).", "r²SCAN+rVV10 single point on a slab in our DFT code, with a search for lower electronic states, 2 runs (66 to 71 atoms): 117 to 497 s each on 16 vCPUs (AMD EPYC, Intel Xeon).", "optB88-vdW single point on a slab in our DFT code, with a search for lower electronic states, 2 runs (66 to 71 atoms): 36 to 64 s each on 16 vCPUs (AMD EPYC).", "RPBE single point on a slab in our DFT code, with a search for lower electronic states, 2 runs (66 to 71 atoms): 34 to 40 s each on 16 vCPUs (AMD EPYC).", "searches for saddles and their ends with a learned potential, and not DFT (71 atoms): 29 s on one shared H100.", "rev-vdW-DF2 force constants of an adsorbate by finite differences in our DFT code (71 atoms): 1,305 s on 16 vCPUs (Intel Xeon)."]}